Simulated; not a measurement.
{"formula": "Cs3CeY3Se8", "space_group": "R-3m", "property": "spin–orbit splittings at the band edges", "method": {"name": "r²SCAN with spin–orbit coupling", "program": "dft", "known_error": "In our tests on 11 semiconductors with no atom heavier than tellurium, r²SCAN's split-off energies were typically 5% under the measured ones (in Carrier and Wei, arXiv:cond-mat/0403409), while its gaps are usually too narrow, and its spin splittings have had only one test against measurement (Sakano et al., arXiv:1205.3005)."}, "notes": ["The bands, and so the gap, were made self-consistent with spin–orbit coupling, with no atom moved.", "The crystal has an inversion, which with time reversal keeps every level twofold, so no band's spins are split.", "Coordinates of k are in the reciprocal axes of the conventional cell.", "The remaining notes are on the crystal's structure and ground state.", "r²SCAN leaves the 4f electron of trivalent Ce at the Fermi level, which can make an insulator a metal. A partly filled 4f shell has several states in r²SCAN, and a calculation can end in one that is up to 0.1 eV per atom above the lowest."], "caution": "Some of these results are doubtful; see the notes after them.", "structure": {"cell": {"a": 8.359, "c": 25.284}, "sites": [["Cs", "9d", 0.5, 0, 0.5], ["Ce", "3a", 0, 0, 0], ["Y", "9e", 0.5, 0, 0], ["Se", "6c", 0, 0, 0.2716], ["Se", "18h", 0.1663, 0.8337, 0.0616]], "relaxed_in": "r²SCAN+rVV10", "starting_structure": "a calculated one from the Alexandria database"}, "values": {"r²SCAN_gap_without_the_coupling_eV": 1.09, "r²SCAN_gap_with_the_coupling_eV": 0.93, "valence_top_at": "Γ", "conduction_bottom_at": "zone-boundary point k = (0, 0.5, 1)", "valence_spin_splitting_meV": 0, "valence_spin_splitting_coefficient_α_eV_Å": 0, "conduction_spin_splitting_meV": 0, "conduction_spin_splitting_coefficient_α_eV_Å": 0}, "ground_state": {"method": "r²SCAN+rVV10", "program": "dft", "energy_above_hull_meV_per_atom": 16, "magnetic_order": "none"}, "notes_on_the_results": {"notes": ["Without the coupling, the valence edge at Γ has three levels within 226 meV. With it, the second pair of levels there lies 110 meV lower than the first, and the third 428 meV lower. The closest fit to one threefold level has a split-off energy of 311 meV. That doesn't count as a value, since without the coupling another level lies only 183 meV beyond them, and may be among those pairs.", "Without the coupling, the conduction edge isn't a threefold level that lies clear of the other bands, so it gets no split-off energy.", "The remaining notes are on the crystal's structure and ground state.", "At its size, the gap in r²SCAN+rVV10 is typically 20 to 40% too narrow, by our tests, and can be under half the real one.", "Its Ce comes out tetravalent, with no moment, which is doubtful in a compound without N, O, F or Cl: in our tests Ce was trivalent in all 30 such compounds that had a gap and a measured structure, though most of their formulas ask for that. So the real crystal, if it exists, may have moments on Ce, and then a narrower gap or none, whatever the method's usual error."]}, "run_times": {"this_property": ["r²SCAN single point, 2 runs (15 atoms): 16 s (25 k-points) and 32 s (108 k-points) on 4 vCPUs (Intel Xeon).", "r²SCAN single point with band energies (15 atoms, 25 k-points, bands at 29 k-points): 9 s on 16 vCPUs (Intel Xeon).", "r²SCAN single point with band energies (15 atoms, 25 k-points, bands at 6 k-points): 16 s on 4 vCPUs (Intel Xeon).", "r²SCAN+SOC single point with band energies (15 atoms, 25 k-points, with a search for the band edges over many further k-points): 23 s on 16 vCPUs (Intel Xeon).", "Together these used 13 vCPU-minutes."]}}